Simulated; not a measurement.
{"formula": "Mg30ZnFeO32", "space_group": "P4/mmm", "property": "relaxed structure and formation energy", "method": {"name": "r²SCAN+U (U = 2.5 eV on Fe)", "program": "dft", "known_error": "On oxides and halides with a U in our tests, it missed measured formation enthalpies by 0.03 eV per atom and volumes by 1% on average. Its competing phases and elements may have used any of our builds. Put on one zero, their energies agreed within 0.13 meV per atom in nine of ten, but about one magnetic run in fifty ended in another state."}, "notes": ["A learned potential took the relaxation's first steps, and DFT finished it. No distortion of lower symmetry was looked for, except any that an order of spins or orbitals brings, so the crystal may be unstable against one.", "The hull is built from a list of measured and predicted phases of these elements, in the same method. Most of those were relaxed by a learned potential and then loosely by DFT, which in a few left the potential's cell as it was.", "The energies of the metals with a U, and of O₂, F₂ and Cl₂, each have a shift that is fitted to measured formation enthalpies.", "A label such as Mg1 counts that element's sites, in the structure's order.", "The formation energy is relative to hcp Mg, hcp Zn, Fe's fitted energy and O₂'s fitted energy.", "Our list of phases has no other structure of this formula, so none was compared.", "The relaxed crystal is itself among the listed phases, one from the Materials Project.", "In our tests on oxides, the gap in r²SCAN with a U missed measured ones by 0.5 eV on average, and was about as often too wide as too narrow.", "r²SCAN+U can choose the wrong magnetic order, or give one to a crystal that really has none."], "caution": "Some of these results are doubtful; see the notes after them.", "values": {"formation_energy_eV_per_atom": -2.95, "energy_above_hull_meV_per_atom": 5, "band_gap_eV": 3.26, "density_g_per_cm3": 3.79, "volume_Å3_per_atom": 9.34, "magnetic_order": "ferromagnetic", "kind_of_order_is_decided_in_this_method": false, "net_moment_μB_per_formula_unit": 4.0, "dimensions_of_bonding": 3, "is_polar": false, "nearest_neighbours_Å": {"Mg–O": 2.05, "Fe–O": 2.13, "Zn–O": 2.13}, "neighbours": {"Mg1, Mg2, Mg3, Mg4, Mg5, Mg6, Mg7 and Mg8": "6 O at 2.05 to 2.11 Å [MgO₆ octahedron]", "Zn": "6 O at 2.13 Å [ZnO₆ octahedron]", "Fe": "6 O (4 at 2.13 and 2 at 2.16 Å) [FeO₆ octahedron]", "O1 and O5": "5 Mg at 2.08 to 2.11 Å and 1 Zn at 2.13 Å", "O2 and O7": "5 Mg at 2.05 to 2.11 Å and 1 Fe at 2.13 to 2.16 Å", "O3, O4, O6 and O8": "6 Mg at 2.10 to 2.11 Å"}, "shortest_distances_of_other_pairs_Å": {"Mg–Zn": 2.97, "Mg–Mg": 2.97, "Mg–Fe": 2.98}, "lowest_mixture_of_other_formulas": [{"formula": "MgO", "space_group": "Fm-3m", "share_of_atoms": 0.927, "formation_energy_eV_per_atom": -3.047, "structure_is_from": "the Materials Project"}, {"formula": "MgFe2O4", "space_group": "P4_122", "share_of_atoms": 0.036, "formation_energy_eV_per_atom": -2.111, "structure_is_from": "the Materials Project"}, {"formula": "ZnO", "space_group": "P6_3mc", "share_of_atoms": 0.031, "formation_energy_eV_per_atom": -1.71, "structure_is_from": "the Materials Project"}, {"formula": "Fe", "share_of_atoms": 0.005}], "energy_above_that_mixture_meV_per_atom": 5}, "structure": {"cell": {"a": 8.419, "c": 8.431}, "sites": [["Mg", "1a", 0, 0, 0], ["Mg", "1c", 0.5, 0.5, 0], ["Mg", "2e", 0, 0.5, 0.5], ["Mg", "2f", 0, 0.5, 0], ["Mg", "4j", 0.25, 0.25, 0], ["Mg", "4k", 0.2493, 0.2493, 0.5], ["Mg", "8s", 0.25, 0, 0.25], ["Mg", "8t", 0.25, 0.5, 0.2495], ["Zn", "1b", 0, 0, 0.5], ["Fe", "1d", 0.5, 0.5, 0.5], ["O", "2g", 0, 0, 0.2471], ["O", "2h", 0.5, 0.5, 0.2434], ["O", "4i", 0, 0.5, 0.2497], ["O", "4l", 0.25, 0, 0], ["O", "4m", 0.2525, 0, 0.5], ["O", "4n", 0.2491, 0.5, 0], ["O", "4o", 0.2466, 0.5, 0.5], ["O", "8r", 0.25, 0.25, 0.2505]], "relaxed_in": "r²SCAN+U (U = 2.5 eV on Fe)", "before_relaxation": {"source": "a calculated one from the Materials Project", "space_group": "P4/mmm", "cell": {"a": 8.429, "c": 8.404}, "sites": [["Mg", "1a", 0, 0, 0], ["Mg", "1c", 0.5, 0.5, 0], ["Mg", "2e", 0, 0.5, 0.5], ["Mg", "2f", 0, 0.5, 0], ["Mg", "4j", 0.2501, 0.2501, 0], ["Mg", "4k", 0.2502, 0.2502, 0.5], ["Mg", "8s", 0.2498, 0, 0.2501], ["Mg", "8t", 0.2479, 0.5, 0.2506], ["Zn", "1b", 0, 0, 0.5], ["Fe", "1d", 0.5, 0.5, 0.5], ["O", "2g", 0, 0, 0.2464], ["O", "2h", 0.5, 0.5, 0.2509], ["O", "4i", 0, 0.5, 0.2486], ["O", "4l", 0.2503, 0, 0], ["O", "4m", 0.2523, 0, 0.5], ["O", "4n", 0.2506, 0.5, 0], ["O", "4o", 0.2434, 0.5, 0.5], ["O", "8r", 0.2501, 0.2501, 0.2502]]}}, "notes_on_the_results": {"notes": ["Through its 6 O, each Mg shares edges with 10 to 12 Mg, 0 to 1 Zn and 0 to 1 Fe, and corners with 2 to 6 Mg (Mg–O–Mg 177 to 180°), 0 to 2 Zn and 0 to 2 Fe. Through its 6 O, Zn shares edges with 12 Mg, and corners with 6 Mg. Through its 6 O, Fe shares edges with 12 Mg, and corners with 6 Mg.", "The lowest calculated mixture of competing phases rests on the fitted energy of Fe, with which that metal's compounds are usually off by 0.1 eV for each of its atoms, and seldom by over 0.3. Alloys and other metal-rich compounds of Fe are left out in r²SCAN+U, and one of them might lower the mixture.", "The magnetic order is undecided, since the lowest states are too close to rank with confidence. The spins lie 8.4 Å or more apart and hardly couple, so they would be paramagnetic at all but the lowest temperatures.", "Occupations of the d shells' natural orbitals, out of 1 for each spin, with U = 2.5 eV on Fe: Fe, majority 1.00 × 5 and minority 0.99, 0.13, 0.11, 0.04 × 2.", "The electrons with a U may settle in several states, and this is the lowest that a search found in this cell. The orbitals with a U have less symmetry than the starting structure, and the atoms were free to follow.", "Whether the band gap is direct is left open, since the calculated cell is nearly 32 copies of a smaller one, whose bands it folds together."]}, "run_times": {"relaxation_and_ground_state": ["The learned potential PET-OMat, first guess at the structure, which DFT may not use (64 atoms): 9 s on 4 vCPUs (AMD EPYC).", "r²SCAN+U single point (64 atoms, 3×3×3 k-mesh, spin-polarised): 46 s on 16 vCPUs (AMD EPYC).", "r²SCAN+U search for the lowest filling of the orbitals, 2 runs (64 atoms, 4 k-points, spin-polarised, light settings): 71 s to 4.4 min each on 16 vCPUs (AMD EPYC).", "r²SCAN+U search for the lowest filling of the orbitals (64 atoms, 4 k-points, spin-polarised, light settings): 49 s on 4 vCPUs (Intel Xeon).", "r²SCAN+U single point, 16 runs: from 8 s (64 atoms, 3×3×3 k-mesh, light settings) to 45 s (64 atoms, 3×3×3 k-mesh, spin-polarised) on 16 vCPUs, summing to 5.6 min.", "r²SCAN+U relaxation, 6 runs (spin-polarised): from 25 s (64 atoms, 3×3×3 k-mesh, 2 steps) to 2.6 min (128 atoms, 48 k-points, 2 steps) on 16 vCPUs, summing to 6.5 min.", "r²SCAN+U single point with band energies, 2 runs (64 atoms, 96 k-points, spin-polarised): 67 s (bands at 12 k-points) and 71 s (bands at 35 k-points) on 16 vCPUs (AMD EPYC).", "Together these used 5.6 vCPU-hours."]}}